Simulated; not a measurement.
{"formula": "PaMo6S8", "space_group": "R-3", "property": "band gap", "method": {"name": "HSE06, without phonons or spin–orbit coupling", "program": "dft", "known_error": "We have no test on such magnets, and in our tests on four magnetic dioxides of actinides HSE06 missed the measured gap by 0.3 eV on average."}, "notes": ["The least direct gap is taken within one spin.", "HSE06's band edges were sought on its k-mesh, at points where the ground state's bands lie at or near their edges, and where its own levels pointed to a narrower gap. So a place that symmetry doesn't fix is usually taken from those bands, and is only rough.", "Spin–orbit coupling, which is left out, splits a partly filled f shell, and may change this gap markedly.", "Coordinates of k are in the reciprocal axes of the conventional cell.", "The remaining notes are on the crystal's structure and ground state.", "Few compounds of Pa have been made, so a missing competing phase is likelier than usual.", "A partly filled 5f shell has several states in r²SCAN, and a calculation can end in one that is up to 0.1 eV per atom above the lowest, with another gap and another ranking of the magnetic orders.", "r²SCAN puts the filled 5f levels of protactinium too high and the empty ones too low, so the real gap may be much wider than r²SCAN's.", "r²SCAN can choose the wrong magnetic order, or give one to a crystal that really has none."], "caution": "The crystal's structure or ground state is in some doubt; see the notes after the results.", "values": {"band_gap_eV": 1.39, "gap_type": "between opposite spins", "valence_top_at": "zone-boundary point k = (0.5, 0, 0.5)", "conduction_bottom_at": "zone-boundary point k = (0, 0, 1.5)", "least_direct_gap_eV": 1.61, "least_direct_gap_at": "near k = (0, 0.08, 0.67)", "band_gap_with_spin_orbit_eV": null}, "structure": {"cell": {"a": 9.098, "c": 11.389}, "sites": [["Pa", "3a", 0, 0, 0], ["Mo", "18f", 0.0181, 0.1762, 0.4034], ["S", "6c", 0, 0, 0.2399], ["S", "18f", 0.0044, 0.6228, 0.7489]], "relaxed_in": "r²SCAN", "starting_structure": "a calculated one from the Open Quantum Materials Database"}, "ground_state": {"method": "r²SCAN", "program": "dft", "energy_above_hull_meV_per_atom": 0, "band_gap_eV": 0.45, "band_gap_with_spin_orbit_eV": 0.34, "magnetic_order": "ferromagnetic", "kind_of_order_is_decided_in_this_method": false}, "notes_on_the_results": {"notes": ["The valence top is in the minority spin, and the conduction bottom in the other.", "HSE06 with spin–orbit coupling isn't set up here for magnets. The change that the coupling makes in r²SCAN would leave a gap of 1.28 eV, but what it does to this partly filled shell there needn't hold in HSE06.", "The remaining notes are on the crystal's structure and ground state.", "The ground state's moments on protactinium are the spins alone, without the orbital moments that spin–orbit coupling brings. The real moments on protactinium, and their order, may be quite different, or they may vanish.", "The magnetic order is undecided, since the lowest states are too close to rank with confidence.", "The gap depends on the order: in r²SCAN and on the same k-points, another state, with opposed spins and no net moment, has a gap that is 0.10 eV wider.", "A distortion to a lower symmetry strains the crystal by up to 0.4%, which is averaged out in the structure that is given."]}, "run_times": {"this_property": ["HSE06 single point with band energies, 2 runs (15 atoms, 36 k-points, bands at 7 k-points, spin-polarised): 8.8 to 13 min each on 16 vCPUs (AMD EPYC).", "PBEsol+U single point, 2 runs (15 atoms, 12 k-points, spin-polarised): 23 s to 4.7 min each on 4 vCPUs (Intel Xeon).", "PBEsol+U search for the lowest filling of the orbitals (15 atoms, 12 k-points, spin-polarised, light settings): 52 s on 4 vCPUs (Intel Xeon).", "Together these used 6.1 vCPU-hours."]}}